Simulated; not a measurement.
{"series": "Guests making the same hops into vacancies of amorphous Ti₄₇N₃₃O₂₀, in which only the guest changes", "guest": "Mo", "host": "amorphous Ti₄₇N₃₃O₂₀", "what": "One Mo atom on a site of Ti, hopping into a vacancy of that site's element beside it. A real glass needn't diffuse by vacancies, which can close up, above all when it's warm.", "method": "Plane-wave PAW DFT in our DFT code, in neutral cells at the host's own lattice, with a Gaussian smearing of 0.1 eV and no vibrational terms. r²SCAN relaxed the atoms to about 0.025 eV/Å, and ran climbing-image elastic bands to 0.06, at the one k-point (¼, ¼, ¼) and without the program's default test that a top has only one unstable direction. Its energies are single points with a search for lower electronic states, on a shifted 2×2×2 mesh, with a smooth cutoff centred on 540 eV, and are extrapolated to no smearing. PBEsol and RPBE have the same structures, scaled to the host's volume in that functional, with no relaxation or search of their own, so a very low barrier can come out negative. They start from r²SCAN's state, or for a foreign guest from V to Ni afresh, with a moment on it.", "search": "The learned potential PET-MAD-S 1.6 tried 24 random vacancies, each with up to three of its nearest like atoms. 20 stayed open at both ends of a hop with a barrier, and each took its easiest such hop. r²SCAN ran 12 of them for the host's own atom, and these are among those that it confirmed. So they aren't a fair sample of all its sites, and probably favour that atom over a guest. A guest starts from that atom's band. The potential also relaxed three bowed paths for it, and r²SCAN ran the lowest that went another way, if that was about as low. Other neighbours' hops, and the vacancy's way back round the guest, weren't tried.", "definitions": "The substitution energy is that of exchanging a host atom for the guest, with both elements as reservoirs. It and the binding count from any lower state to which the host relaxed once its atom was put back (host_settled_by_eV). A vacancy's formation energy is against its own element too. The binding is positive where the guest makes the vacancy cheaper to form. The barrier is the path's top over its start. The activation over the host's own atom is the guest's barrier, less that atom's on the same hop and less the binding. An element's reference is its crystal, relaxed in each functional: body-centred cubic Mo; hexagonal close-packed Ti. A rate is (kT/h) exp(−barrier/kT), with that prefactor assumed, for a guest that is already at the start. It ignores the hop back, and so is no rate of diffusion. Neighbours lie within 0.45 Å of the sum of the two covalent radii. Charges and volumes are Bader's, and are null where the program warned of unstable basins at or beside the guest, and for Be, whose charges proved erratic. Moments are Hirshfeld's, and in a host that is otherwise no magnet a small one on the cell alone may be an artefact. atoms_near lists those within 3.6 Å of the guest, by their x, y and z from it in Å. band is at the one k-point, and gives each image's distance of the guest from its start in Å, and its energy in eV. Of the other bands, an unfinished one was usually stopped as too high, so its top is no saddle, and one to no well ends under 0.05 eV below its top. band's_warnings are the program's own codes. estimated_change_at_a_relaxed_volume_eV comes from the pressures and the bulk modulus, and isn't included in any value.", "lab_check": "This sort of host hasn't been checked. In metallic glasses, changes between guests in the main method's mean activation over the host's own atom missed those in measured activation energies of diffusion by 105% of their size.", "known_errors": "Sites differ, and one guest's barriers in one host scatter by a median 60% of their mean. A missed path leaves a barrier too high. Twice as many bowed paths from another seed moved 48 barriers by a mean of 0.000 eV (0.0% of their mean size). Going from the one k-point to the mesh moved 1309 barriers of voids and vacancies by a mean of 0.05 eV (5% of their mean size), and a 3×3×3 mesh then moved 16 voids' barriers by a mean of 0.02 eV (1% of their mean size). VASP's r²SCAN, on the same structures, differed from 23 barriers by a mean of 0.005 eV (0.5% of their mean size). The test of a top's order left 13 voids' barriers unchanged, 12 of them in metallic glasses. Three more, in trial cells of nitrides, gave no comparison, as the repeat found a lower start. No larger cell was tried.", "the_host": {"cells": "3 periodic cells with no surface, chosen from four or five for a low energy and no strong Bragg peak, though so small a cell can be partly ordered or demixed. Learned potentials quenched them from the melt (NEP89, under 1 GPa, at about 400 K/ps; PET-MAD-S 1.6 at about 700 K/ps), with springs to keep hot anions from pairing. The learned PET-MAD-S 1.6 annealed each briefly and kept whichever of 400 or more local disturbances, swaps of unlike atoms among them, lowered it, and r²SCAN relaxed it to about zero stress. Such a glass can still settle further, and a deposited film can be more porous, less pure or crystalline.", "atoms_in_a_cell": {"N": 40, "O": 24, "Ti": 56}, "in_r²SCAN_without_spin": {"density_g_cm3": 4.66, "one_cell's_rough_bulk_modulus_GPa": 180, "states_at_the_Fermi_level_per_eV_and_atom": 0.39, "mean_Bader_charges_e": {"N": -1.72, "O": -1.32, "Ti": 1.79}}}, "over_the_hops": {"on_Ti_sites": {"substitution_energy_eV": {"count": 4, "mean": {"r²SCAN": 2.53, "PBEsol": 2.37, "RPBE": 2.3}, "r²SCAN's_range": [2.36, 2.72], "r²SCAN's_standard_error": 0.08, "methods'_agreement_beyond_0.05_eV": {"on_each_member's_sign": {"agree": 4, "disagree": 0}, "on_each_pair's_order": {"agree": 5, "disagree": 0, "too_close_to_tell": 1}}}, "binding_to_the_vacancy_eV": {"count": 4, "mean": {"PBEsol": -0.14, "RPBE": -0.18}, "r²SCAN's_range": [-0.49, 0.04], "r²SCAN's_standard_error": 0.11, "methods'_agreement_beyond_0.05_eV": {"on_each_member's_sign": {"agree": 3, "disagree": 0, "too_close_to_tell": 1}, "on_each_pair's_order": {"agree": 5, "disagree": 0, "too_close_to_tell": 1}}}, "barrier_eV": {"count": 4, "mean": {"r²SCAN": 1.5, "PBEsol": 1.67, "RPBE": 1.56}, "r²SCAN's_range": [0.61, 2.34], "r²SCAN's_standard_error": 0.36, "methods'_agreement_beyond_0.05_eV": {"on_each_member's_sign": {"agree": 4, "disagree": 0}, "on_each_pair's_order": {"agree": 5, "disagree": 1}}}, "activation_over_the_host's_own_atom_eV": {"count": 4, "mean": {"PBEsol": 0.76, "RPBE": 0.79}, "r²SCAN's_range": [0.21, 1.29], "r²SCAN's_standard_error": 0.23, "methods'_agreement_beyond_0.05_eV": {"on_each_member's_sign": {"agree": 4, "disagree": 0}, "on_each_pair's_order": {"agree": 6, "disagree": 0}}}}}, "hops": [{"hop": 1, "cell": 1, "between_sites_of": "Ti", "doubts": ["Some of these results are doubtful; see the notes after them."], "barrier_eV": {"r²SCAN": 2.34, "PBEsol": 2.65, "RPBE": 2.35}, "end_over_start_eV": {"r²SCAN": 1.33, "PBEsol": 1.73, "RPBE": 1.54}, "substitution_energy_eV": {"r²SCAN": 2.72, "PBEsol": 2.58, "RPBE": 2.45}, "binding_to_the_vacancy_eV": {"r²SCAN": -0.09, "PBEsol": -0.07, "RPBE": -0.11}, "activation_over_the_host's_own_atom_eV": {"r²SCAN": 1.29, "PBEsol": 1.36, "RPBE": 1.31}, "barrier_of_the_host's_own_atom_eV": {"r²SCAN": 1.15, "PBEsol": 1.36, "RPBE": 1.15}, "vacancy's_formation_energy_with_no_guest_eV": {"r²SCAN": 2.46, "PBEsol": 2.42, "RPBE": 1.74}, "log10_of_the_hop's_rate_per_s": {"100 °C": {"r²SCAN": -18.8, "PBEsol": -22.9, "RPBE": -18.8, "spread": 4.1}, "400 °C": {"r²SCAN": -4.4, "PBEsol": -6.7, "RPBE": -4.4, "spread": 2.3}}, "in_r²SCAN": {"with_no_vacancy": {"distance_from_the_site_Å": 0.3, "neighbours": {"N": {"count": 3, "shortest_Å": 1.98, "mean_Å": 2.07}, "O": {"count": 2, "shortest_Å": 2.29, "mean_Å": 2.3}, "Ti": {"count": 8, "shortest_Å": 2.57, "mean_Å": 2.93}}, "charge_e": 0.96, "volume_Å³": 14.9, "moment_μB": 0.0, "cell's_moment_μB": 0.8}, "at_the_start": {"neighbours": {"N": {"count": 3, "shortest_Å": 2.0, "mean_Å": 2.05}, "O": {"count": 2, "shortest_Å": 2.29, "mean_Å": 2.29}, "Ti": {"count": 9, "shortest_Å": 2.55, "mean_Å": 3.03}}, "charge_e": 1.06, "volume_Å³": 14.7, "moment_μB": 0.0, "atoms_near": "N -0.26 -1.95 -0.36; N -1.58 0.37 1.19; N 1.10 -0.23 -1.82; O 0.45 2.21 -0.36; O 1.85 -1.01 0.90; Ti -0.32 1.44 -2.08; Ti -2.11 -1.77 0.45; Ti -0.76 -1.47 -2.35; Ti 1.79 -2.01 -1.00; Ti -2.74 0.67 -0.80; Ti 0.65 -2.44 1.57; Ti -1.23 -0.83 2.87; Ti 1.47 2.96 1.13; N 1.33 1.68 2.80; O 2.93 1.88 0.69; Ti -0.82 1.90 2.89; N -2.12 2.47 -1.48"}, "at_the_top": {"neighbours": {"N": {"count": 1, "shortest_Å": 1.91, "mean_Å": 1.91}, "O": {"count": 4, "shortest_Å": 1.95, "mean_Å": 2.14}, "Ti": {"count": 5, "shortest_Å": 2.82, "mean_Å": 3.13}}, "charge_e": 1.88, "volume_Å³": 13.9, "moment_μB": 1.6, "cell's_moment_μB": 2.0, "moment's_size_in_each_method_μB": {"r²SCAN": 1.6, "PBEsol": 1.1, "RPBE": 1.5}}, "moving_most_across_the_top": "the guest", "at_the_end": {"neighbours": {"N": {"count": 1, "shortest_Å": 1.87, "mean_Å": 1.87}, "O": {"count": 4, "shortest_Å": 2.02, "mean_Å": 2.14}, "Ti": {"count": 7, "shortest_Å": 2.69, "mean_Å": 3.16}}, "charge_e": 1.51, "volume_Å³": 14.2, "moment_μB": 0.7, "cell's_moment_μB": 0.6, "moment's_size_in_each_method_μB": {"r²SCAN": 0.7, "PBEsol": 0.0, "RPBE": 0.5}}, "jump_Å": 3.12, "neighbours_left_behind": 10, "other_atoms_that_moved_over_1_Å": [], "band": [[0.0, 0.0], [0.2, 0.42], [0.7, 1.56], [1.4, 2.29], [1.9], [2.4, 2.07], [2.8, 1.52], [3.1, 1.43]], "moved_with_spin": false, "rise_in_the_cell's_pressure_from_start_to_top_GPa": 0.77, "estimated_change_at_a_relaxed_volume_eV": {"barrier": -0.02}}, "notes_on_the_results": {"doubts": ["The single points' electronic states put r²SCAN's barrier about 0.4 eV lower than those in which the atoms were moved."]}}, {"hop": 2, "cell": 1, "between_sites_of": "Ti", "barrier_eV": {"r²SCAN": 1.66, "PBEsol": 1.62, "RPBE": 1.63}, "end_over_start_eV": {"r²SCAN": -0.64, "PBEsol": -0.7, "RPBE": -0.56}, "substitution_energy_eV": {"r²SCAN": 2.45, "PBEsol": 2.29, "RPBE": 2.23}, "binding_to_the_vacancy_eV": {"r²SCAN": 0.04, "PBEsol": 0.06, "RPBE": 0.02}, "activation_over_the_host's_own_atom_eV": {"r²SCAN": 0.91, "PBEsol": 0.76, "RPBE": 0.86}, "barrier_of_the_host's_own_atom_eV": {"r²SCAN": 0.71, "PBEsol": 0.8}, "vacancy's_formation_energy_with_no_guest_eV": {"r²SCAN": 2.74, "PBEsol": 3.13, "RPBE": 2.19}, "log10_of_the_hop's_rate_per_s": {"100 °C": {"r²SCAN": -9.5, "PBEsol": -9.0, "RPBE": -9.1, "spread": 0.5}, "400 °C": {"r²SCAN": 0.7, "PBEsol": 1.0, "RPBE": 0.9, "spread": 0.3}}, "in_r²SCAN": {"with_no_vacancy": {"distance_from_the_site_Å": 0.3, "neighbours": {"N": {"count": 6, "shortest_Å": 2.17, "mean_Å": 2.25}, "Ti": {"count": 12, "shortest_Å": 2.51, "mean_Å": 3.05}}, "charge_e": 1.15, "volume_Å³": 12.7, "moment_μB": 0.0, "cell's_moment_μB": 1.6}, "at_the_start": {"neighbours": {"N": {"count": 5, "shortest_Å": 2.06, "mean_Å": 2.15}, "Ti": {"count": 8, "mean_Å": 2.96}}, "charge_e": 1.34, "volume_Å³": 13.1, "moment_μB": 0.0, "cell's_moment_μB": 1.3, "atoms_near": "N -1.65 -0.02 -1.22; N 1.88 -0.02 -0.96; N 0.04 -2.07 -0.61; N 0.03 2.18 0.36; N -1.41 -0.22 1.72; Ti -1.33 1.88 -1.17; Ti 1.53 1.97 -1.10; Ti -2.01 -1.81 -0.58; N 2.05 0.06 1.94; Ti 0.33 -0.19 2.84; Ti -1.40 1.78 1.83; Ti 2.07 -2.10 -0.77; N 0.37 -2.25 2.41; Ti 3.33 0.04 0.34; O -0.09 2.35 -2.50; Ti 1.59 2.45 1.85; O -3.11 1.58 0.36"}, "at_the_top": {"neighbours": {"N": {"count": 4, "shortest_Å": 2.01, "mean_Å": 2.08}, "O": {"count": 1, "shortest_Å": 2.14, "mean_Å": 2.14}, "Ti": {"count": 7, "shortest_Å": 2.54, "mean_Å": 3.06}}, "charge_e": 1.68, "volume_Å³": 12.7, "moment_μB": 0.3, "cell's_moment_μB": 1.1, "moment's_size_in_each_method_μB": {"r²SCAN": 0.3, "PBEsol": 0.0, "RPBE": 0.0}}, "moving_most_across_the_top": "the guest", "at_the_end": {"neighbours": {"N": {"count": 4, "shortest_Å": 1.95, "mean_Å": 1.99}, "O": {"count": 1, "shortest_Å": 2.19, "mean_Å": 2.19}, "Ti": {"count": 6, "shortest_Å": 2.75, "mean_Å": 2.88}}, "charge_e": 1.77, "volume_Å³": 12.3, "moment_μB": 0.0, "cell's_moment_μB": 0.8}, "jump_Å": 1.93, "neighbours_left_behind": 6, "other_atoms_that_moved_over_1_Å": [], "band": [[0.0, 0.0], [0.1, 0.18], [0.2, 0.88], [0.7, 1.58], [1.0, 1.48], [1.5, 0.95], [1.9, -0.04], [1.9, -0.52], [1.9, -0.66]], "moved_with_spin": false, "rise_in_the_cell's_pressure_from_start_to_top_GPa": -0.19, "estimated_change_at_a_relaxed_volume_eV": {"barrier": 0.0}}}, {"hop": 3, "cell": 2, "between_sites_of": "Ti", "barrier_eV": {"r²SCAN": 0.61, "PBEsol": 0.71}, "end_over_start_eV": {"r²SCAN": -0.51, "PBEsol": -0.24, "RPBE": -0.4}, "substitution_energy_eV": {"r²SCAN": 2.36, "PBEsol": 2.16, "RPBE": 2.12}, "binding_to_the_vacancy_eV": {"r²SCAN": -0.49, "PBEsol": -0.45, "RPBE": -0.53}, "activation_over_the_host's_own_atom_eV": {"r²SCAN": 0.21, "PBEsol": 0.24, "RPBE": 0.27}, "barrier_of_the_host's_own_atom_eV": {"r²SCAN": 0.88, "PBEsol": 0.92, "RPBE": 0.84}, "vacancy's_formation_energy_with_no_guest_eV": {"r²SCAN": 2.26, "PBEsol": 2.71, "RPBE": 1.71}, "log10_of_the_hop's_rate_per_s": {"100 °C": {"r²SCAN": 4.6, "PBEsol": 3.3, "RPBE": 5.0, "spread": 1.7}, "400 °C": {"r²SCAN": 8.6, "PBEsol": 7.8, "RPBE": 8.8, "spread": 1.0}}, "in_r²SCAN": {"with_no_vacancy": {"distance_from_the_site_Å": 0.1, "neighbours": {"N": {"count": 5, "shortest_Å": 2.03, "mean_Å": 2.2}, "O": {"count": 1, "shortest_Å": 2.1, "mean_Å": 2.1}, "Ti": {"count": 10, "shortest_Å": 2.69, "mean_Å": 2.99}}, "charge_e": 1.3, "volume_Å³": 13.2, "moment_μB": 0.0}, "at_the_start": {"neighbours": {"N": {"count": 5, "shortest_Å": 2.0, "mean_Å": 2.2}, "O": {"count": 1, "shortest_Å": 2.11, "mean_Å": 2.11}, "Ti": {"count": 9, "shortest_Å": 2.7, "mean_Å": 3.03}}, "charge_e": 1.44, "volume_Å³": 13.5, "moment_μB": 0.0, "atoms_near": "N 1.10 1.27 -1.08; N -0.02 -0.65 1.97; O -0.69 -1.94 -0.46; N -2.02 0.72 0.53; N 2.10 -0.69 0.16; N -1.47 0.09 -2.04; Ti -2.45 -1.04 -0.39; Ti 2.11 -0.54 -1.83; Ti -1.48 0.57 2.36; Ti 1.63 -1.74 1.70; Ti -0.15 1.47 -2.60; Ti -0.40 -1.51 -2.60; Ti -2.50 1.65 -1.17; Ti 0.34 3.19 -0.33; Ti -0.95 -2.83 1.85; N -1.12 2.91 -1.66; O 0.91 -0.21 -3.42"}, "at_the_top": {"neighbours": {"N": {"count": 4, "shortest_Å": 2.05, "mean_Å": 2.1}, "Ti": {"count": 9, "shortest_Å": 2.65, "mean_Å": 3.08}}, "charge_e": 1.07, "volume_Å³": 15.7, "moment_μB": 0.9, "cell's_moment_μB": 0.9, "moment's_size_in_each_method_μB": {"r²SCAN": 0.9, "PBEsol": 0.0, "RPBE": 0.3}, "atoms_near": "N 0.89 0.82 -1.66; N 1.72 -1.14 -0.27; N -0.46 -1.33 1.55; N -2.17 0.07 -0.07; Ti -1.90 -0.07 1.86; Ti 0.03 2.62 -0.93; Ti 1.22 -2.31 1.20; O -1.16 -2.54 -1.09; Ti 1.70 -1.04 -2.31; N 1.55 1.32 2.28; Ti -0.24 2.39 2.03; Ti 0.73 -0.29 3.07; Ti -0.53 0.80 -3.05; Ti -2.79 -1.58 -0.97; N -2.01 -0.48 -2.75; O -1.31 3.19 0.57; Ti -2.85 1.08 -1.73; N -1.48 2.33 -2.25"}, "moving_most_across_the_top": "the guest", "at_the_end": {"neighbours": {"N": {"count": 4, "shortest_Å": 2.03, "mean_Å": 2.07}, "Ti": {"count": 8, "shortest_Å": 2.72, "mean_Å": 2.95}}, "charge_e": 0.94, "volume_Å³": 16.1, "moment_μB": 0.0}, "jump_Å": 1.79, "neighbours_left_behind": 8, "other_atoms_that_moved_over_1_Å": [], "band": [[0.0, 0.0], [0.3, 0.16], [0.9, 0.65], [1.4, 0.45], [1.5, 0.22], [1.8, -0.23], [1.8, -0.47]], "moved_with_spin": false, "rise_in_the_cell's_pressure_from_start_to_top_GPa": -0.07, "estimated_change_at_a_relaxed_volume_eV": {"barrier": 0.0}}}, {"hop": 4, "cell": 3, "between_sites_of": "Ti", "doubts": ["Some of these results are doubtful; see the notes after them."], "barrier_eV": {"r²SCAN": 1.4, "PBEsol": 1.71, "RPBE": 1.67}, "end_over_start_eV": {"r²SCAN": 1.07, "PBEsol": 1.43, "RPBE": 1.35}, "substitution_energy_eV": {"PBEsol": 2.43, "RPBE": 2.41}, "binding_to_the_vacancy_eV": {"PBEsol": -0.09, "RPBE": -0.09}, "activation_over_the_host's_own_atom_eV": {"PBEsol": 0.7, "RPBE": 0.71}, "barrier_of_the_host's_own_atom_eV": {"r²SCAN": 0.94, "PBEsol": 1.1, "RPBE": 1.04}, "vacancy's_formation_energy_with_no_guest_eV": {"r²SCAN": 1.98, "PBEsol": 2.32, "RPBE": 1.37}, "log10_of_the_hop's_rate_per_s": {"100 °C": {"r²SCAN": -6.0, "PBEsol": -10.2, "RPBE": -9.6, "spread": 4.2}, "400 °C": {"r²SCAN": 2.7, "PBEsol": 0.3, "RPBE": 0.7, "spread": 2.4}}, "in_r²SCAN": {"with_no_vacancy": {"distance_from_the_site_Å": 0.1, "neighbours": {"N": {"count": 6, "shortest_Å": 2.08, "mean_Å": 2.2}, "Ti": {"count": 11, "mean_Å": 2.97}}, "charge_e": 1.23, "volume_Å³": 12.3, "moment_μB": 0.0, "cell's_moment_μB": 0.9}, "at_the_start": {"neighbours": {"N": {"count": 6, "shortest_Å": 2.02, "mean_Å": 2.2}, "Ti": {"count": 10, "shortest_Å": 2.6, "mean_Å": 2.95}}, "charge_e": 1.34, "volume_Å³": 12.4, "moment_μB": 0.0, "cell's_moment_μB": 0.8, "atoms_near": "N 1.46 -0.21 -1.38; N -0.10 -2.03 0.33; N 1.18 1.36 1.15; N -1.85 -0.22 -1.28; N -1.34 0.61 1.80; N 0.07 2.12 -1.14; Ti -0.71 2.38 0.76; Ti 1.88 -1.92 -0.42; Ti 1.95 1.78 -0.72; Ti -1.36 -1.55 1.96; Ti -2.90 0.38 0.47; Ti -1.60 1.48 -2.03; Ti 0.42 0.53 2.93; Ti -2.09 -2.19 -0.90; Ti 2.81 0.22 1.45; O -2.43 2.22 -0.25; Ti 1.31 -2.15 2.15; N -2.94 -1.71 0.88"}, "at_the_top": {"neighbours": {"N": {"count": 4, "shortest_Å": 1.94, "mean_Å": 2.2}, "O": {"count": 2, "shortest_Å": 2.11, "mean_Å": 2.29}, "Ti": {"count": 5, "shortest_Å": 2.56, "mean_Å": 2.95}}, "charge_e": 1.73, "volume_Å³": 12.9, "moment_μB": 1.1, "cell's_moment_μB": 1.8, "moment's_size_in_each_method_μB": {"r²SCAN": 1.1, "PBEsol": 0.0, "RPBE": 0.8}, "atoms_near": "N 1.77 0.14 0.76; N -1.97 0.11 0.45; O -0.67 1.00 -1.73; N -0.08 -1.69 1.60; O 1.30 -1.33 -1.63; N 0.23 2.44 0.65; Ti -1.58 2.02 -0.16; O -1.09 -2.43 -0.79; Ti -1.98 -1.94 0.90; Ti 1.88 -1.62 1.68; Ti 2.94 0.03 -0.91; Ti 2.04 2.09 1.29; Ti 0.18 -2.84 -2.20"}, "moving_most_across_the_top": "the guest", "at_the_end": {"neighbours": {"N": {"count": 3, "shortest_Å": 1.89, "mean_Å": 2.04}, "O": {"count": 3, "shortest_Å": 2.17, "mean_Å": 2.21}, "Ti": {"count": 5, "shortest_Å": 2.74, "mean_Å": 2.94}}, "charge_e": 1.86, "volume_Å³": 11.9, "moment_μB": 0.7, "cell's_moment_μB": 1.0, "moment's_size_in_each_method_μB": {"r²SCAN": 0.7, "PBEsol": 0.0, "RPBE": 0.5}}, "jump_Å": 2.28, "neighbours_left_behind": 10, "other_atoms_that_moved_over_1_Å": [], "band": [[0.0, 0.0], [0.2, 0.29], [0.5, 0.3], [0.8, 0.4], [1.0, 0.66], [1.6, 1.11], [2.0, 1.43], [2.2, 1.08], [2.3, 1.03]], "moved_with_spin": false, "rise_in_the_cell's_pressure_from_start_to_top_GPa": -0.12, "estimated_change_at_a_relaxed_volume_eV": {"barrier": 0.0}}, "notes_on_the_results": {"doubts": ["The guest's searched moment is over 1 μB from its moment under the settings in which the atoms were moved."]}}], "run_times": ["r²SCAN relaxations and elastic bands in our DFT code, for a hop into a vacancy, 8 runs (119 atoms): 23 to 49 s each on one H200.", "searches for lower electronic states, and single points in r²SCAN, PBEsol and RPBE, in our DFT code, 15 runs (119 to 120 atoms): 40 to 218 s each on one H200.", "a search for paths on the learned potential PET-MAD-S 1.6, 4 runs (119 atoms): 644 to 789 s each on 4 vCPUs (AMD EPYC).", "r²SCAN relaxations in our DFT code, of a guest on the host's site, 4 runs (120 atoms): 137 to 189 s each on 8 vCPUs (AMD EPYC).", "r²SCAN relaxation of an element's crystal in our DFT code, 2 runs (1 to 2 atoms): 15 to 20 s each on 8 vCPUs (AMD EPYC).", "PBEsol relaxation of an element's crystal in our DFT code, 2 runs (1 to 2 atoms): 12 to 17 s each on 8 vCPUs (AMD EPYC).", "RPBE relaxation of an element's crystal in our DFT code, 2 runs (1 to 2 atoms): 12 to 15 s each on 8 vCPUs (AMD EPYC, Intel Xeon)."]}